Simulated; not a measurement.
{"formula": "Pd9AgSb2", "space_group": "P4/mmm", "property": "optical response and colour of a metal", "method": {"name": "r²SCAN", "program": "dft", "known_error": "In our tests on 21 metals, its reflectance near 633 nm missed the measured one by 4 percentage points in the median, but by 19 to 28 in copper, TiN and AuAl₂, and in an earlier test by 38 in VN."}, "notes": ["The spectrum is that of independent particles, without local fields or spin–orbit coupling. The free electrons' damping isn't calculated, but taken as 0.1 eV. The transitions between bands are smeared by 0.1 eV, and their lifetimes, which would smooth peaks and dips, are left out.", "A reflectance is a flat surface's at normal incidence, and the colour is that of its mirror reflection in daylight. They and ε are means over polarisations. The film is free-standing and has that mean ε, and the sunlight is AM1.5G. The sphere is far smaller than the wavelength, and a value for a range is a mean over photon energy.", "The lowest plasmon is taken as the first energy at which ε₁ rises through zero with an ε₂ under 2, or under 5 if that zero is sharp."], "values": {"unscreened_plasma_energy_of_free_electrons_eV": 2.88, "least_unscreened_plasma_energy_over_polarisations_eV": 2.61, "polarisation_of_plasmon_and_onset": "across c", "lowest_plasmon_eV": null, "interband_onset_eV": null, "reflectance_percent": {"450 nm": 62, "550 nm": 65, "633 nm": 65, "650 nm": 65}, "permittivity_at_633_nm": {"ε1": -8.5, "ε2": 27}, "interband_ε2": {"0.5 eV": 65, "0.75 eV": 56, "1 eV": 65, "1.25 eV": 58, "1.5 eV": 42, "2 eV": 26, "3 eV": 11, "5 eV": 5.9}, "plasmonic_quality_−ε1/ε2_at_633_nm": 0.32, "colour_CIELAB": {"L*": 85, "a*": -1, "b*": 2, "C*": 3}, "sunlight_absorbed_by_an_opaque_piece_percent": 34, "daylight_through_a_10_nm_film_percent": 18, "width_of_hyperbolic_range_eV": 0.0, "absorption_of_a_small_sphere_in_water_um2_per_um3": {"400 to 700 nm": 15, "700 to 1350 nm": 3.1}, "mean_interband_ε2_from_800_to_2500_nm": 58}, "structure": {"cell": {"a": 4.007, "c": 11.938}, "sites": [["Pd", "1a", 0, 0, 0], ["Pd", "2e", 0, 0.5, 0.5], ["Pd", "2g", 0, 0, 0.3367], ["Pd", "4i", 0, 0.5, 0.1668], ["Ag", "1c", 0.5, 0.5, 0], ["Sb", "2h", 0.5, 0.5, 0.3235]], "relaxed_in": "r²SCAN", "starting_structure": "a calculated one from the Alexandria database"}, "ground_state": {"method": "r²SCAN", "program": "dft", "energy_above_hull_meV_per_atom": 27, "magnetic_order": "none"}, "notes_on_the_results": {"notes": ["The free electrons' plasma energy is 2.88 eV (3.0 across c and 2.6 along c). The plasmon is given for light polarised across c, where the crystal conducts best. That polarisation's ε₁ first rises through zero at 0.32 eV, but with an ε₂ of 86 that is too damped to count as a plasmon. That polarisation has no plasmon up to 24 eV.", "For light polarised across c, the ε₂ of the transitions between bands is already over 1 at 0.3 eV, the lowest energy that is looked at, so no onset is given.", "At 633 nm, depending on the polarisation, it reflects 63% across c and 69% along c, a contrast of 6 points.", "The absorption of a small sphere of it in water has no strong, clear peak between 0.5 and 5 eV, but rises to 76 μm² per μm³ by 5 eV. The sphere's plasmon needs ε₁ near −3.5 and a small ε₂.", "From 6.82 eV to 7.10 eV, ε₁ is negative for one polarisation and positive for another. But to count as hyperbolic it has to be larger in size than ε₂ in both, and no such range is 0.05 eV wide. Within that stretch it comes nearest at 7.03 eV, where ε is 0.13 + 3.7i across c and −0.12 + 3.2i along c."]}, "run_times": {"this_property": ["r²SCAN single point with independent-particle optics (12 atoms, 324 k-points, 162-point k-mesh for the optics, 209 bands, k·p interpolation between the k-points): 1.9 min on 4 vCPUs (AMD EPYC)."]}}